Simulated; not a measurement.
{"formula": "Hf2Fe3Ge", "space_group": "P6_3/mmc", "property": "magnetocrystalline anisotropy and orbital moments", "method": {"name": "r²SCAN with spin–orbit coupling, in the projected form, by second variation, summed by tetrahedra, without the spins' canting", "program": "dft", "known_error": "On 20 ferromagnetic metals in our tests, given their measured structures and orders, it had the measured easy direction for 16 and the anisotropy constant within a factor of two for 10, but another order can reverse its sign. r²SCAN has no unique form for spins that can tilt. On 60 random magnets with small cells, in the DFT code but with smearing, older PAW data and coarser k-meshes, the spin–orbit part in its multicollinear form, which we trust less, differed from the projected form's by a median of 21%, and had the other sign for 6."}, "notes": ["With so heavy an element, second variation can be a third off a self-consistent result.", "The anisotropy is for 0 K, and includes the dipolar energy. We haven't tested the orbital moments against measurements.", "The remaining notes are on the crystal's structure and ground state.", "r²SCAN puts the magnetic metals Cr, Fe and Co too low in energy beside many of their compounds, so one that has been made can seem unstable, most of all where that element is among its competing phases.", "r²SCAN can give a metal moments that are too large, or that the real one lacks, and can choose the wrong order."], "values": {"anisotropy_constant_MJ_per_m3": -1.42, "anisotropy_energy_meV_per_magnetic_atom": -0.26, "easy_plane_at_right_angles_to": "c", "direction_is_clear_of_the_k_point_error": true, "field_that_turns_it_out_of_the_plane_T": 5.9, "spin_magnetisation_T": 0.61, "orbital_moments_μB": {"spins along c": {"Hf": -0.045, "Fe": 0.057, "Ge": 0.0}, "spins along a": {"Hf": -0.054, "Fe": 0.075, "Ge": -0.003}}}, "structure": {"cell": {"a": 4.972, "c": 8.184}, "sites": [["Hf", "4f", "1/3", "2/3", 0.0652], ["Fe", "6h", 0.8282, 0.6564, 0.25], ["Ge", "2a", 0, 0, 0]], "relaxed_in": "r²SCAN", "starting_structure": "a calculated one from the Open Quantum Materials Database"}, "ground_state": {"method": "r²SCAN", "program": "dft", "energy_above_hull_meV_per_atom": 11, "magnetic_order": "ferromagnetic"}, "notes_on_the_results": {"notes": ["Spin–orbit coupling is added to the collinear state by second variation. In r²SCAN the spin moments within atomic spheres are Hf −0.49, Fe 2.19 μB. The magnetic atoms are taken to be those of Fe.", "The spins lie in the plane at right angles to c. Along c they cost 0.260 meV per magnetic atom more, so K = −1.42 MJ/m³, to within about 0.05 from the k-points and how they are summed.", "In meV per magnetic atom, the energy along a less that along c is made of −0.227 from spin–orbit coupling in second variation with smearing, +0.011 from removing the smearing and −0.043 from the dipolar fields between the atoms (without a sample's shape). Half the change in each element's spin–orbit energy is Hf −0.196, Fe −0.013, Ge +0.008. That splits what two elements cause together equally between them, and would add up to the first part if second order were exact.", "Orbital moments are means over a site's atoms, projected on orthogonalised (Löwdin) atomic orbitals, in second variation, and positive where parallel to the atom's spin.", "As a magnet it has no easy axis, and so no magnetic hardness.", "The dipolar part is summed over the spin density of the run without spin–orbit coupling. It leaves out each atom's field on itself, taking an atom to be all the points that lie nearest to it. With touching spheres as the atoms, it would be −0.042 meV per magnetic atom, in place of −0.043.", "In its projected form, r²SCAN sees the spin density only along the direction that is being tested, so a tilt of the spins away from that direction has no exchange field. Symmetry lets the spins cant when they lie along some of these directions. The projected form leaves out the energy of that canting, which can exceed the whole anisotropy, and reverse its sign.", "The finest k-mesh has 2,560 points. The directions' energies are summed on it by tetrahedra, which have no smearing but converge more slowly with the k-mesh. The density, the spin and orbital moments and the elements' shares have a Gaussian smearing of 0.1 eV. The PAW data and the cutoff, of 561 eV, are the defaults of the DFT code."]}, "run_times": {"this_property": ["r²SCAN single point (12 atoms, 320 k-points, spin-polarised): 23 s on 4 vCPUs (Intel Xeon).", "NumPy and SciPy, dipolar sum over the spin density: 5 s on 4 vCPUs (Intel Xeon).", "r²SCAN single point with force-theorem magnetic anisotropy, continued from the converged state (12 atoms, 320 k-points, 2,560-point k-mesh for the non-self-consistent bands, spin-polarised): 3.6 min on 4 vCPUs (Intel Xeon).", "Together these used 16 vCPU-minutes."]}}